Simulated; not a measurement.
{"formula": "Ba2MgAu4Ge3", "space_group": "P-4m2", "property": "relaxed structure and formation energy", "method": {"name": "r²SCAN", "program": "our DFT code", "known_error": "On alloys and other crystals with few anions or none in our tests, it missed measured formation enthalpies by 0.05 eV per atom and volumes by 1.5% on average. Its competing phases and elements may have used any of our builds. Put on one zero, their energies agreed within 0.13 meV per atom in nine of ten, but about one magnetic run in fifty ended in another state."}, "notes": ["A learned potential took the relaxation's first steps, and DFT finished it. No distortion of lower symmetry was looked for, except any that an order of spins or orbitals brings, so the crystal may be unstable against one.", "The values with spin–orbit coupling rest on a further run, with no atom moved. All the others leave it out. In our tests on six compounds, our DFT code and VASP differed by 0.01 eV per atom on average in the coupling's effect on the formation energy.", "The hull is built from a list of measured and predicted phases of these elements, in the same method. Most of those were relaxed by a learned potential and then loosely by DFT, which in a few left the potential's cell as it was.", "In our tests the cohesive energies of 22 transition metals missed by 0.4 eV per atom on average, and a compound carries its elements' errors in proportion.", "The states at the Fermi level are averaged over about 0.1 eV.", "A label such as Au1 counts that element's sites, in the structure's order.", "The formation energy is relative to bcc Ba, hcp Mg, fcc Au and diamond Ge.", "Our list of phases has no other structure of this formula, so none was compared."], "structure": {"cell": {"a": 4.609, "c": 10.861}, "sites": [["Ba", "2g", 0, 0.5, 0.2584], ["Mg", "1a", 0, 0, 0], ["Au", "1c", 0.5, 0.5, 0.5], ["Au", "1d", 0, 0, 0.5], ["Au", "2g", 0, 0.5, 0.8702], ["Ge", "1b", 0.5, 0.5, 0], ["Ge", "2g", 0, 0.5, 0.6255]], "relaxed_in": "r²SCAN", "before_relaxation": {"source": "a calculated one from the Alexandria database", "space_group": "P-4m2", "cell": {"a": 4.675, "c": 10.922}, "sites": [["Ba", "2g", 0, 0.5, 0.2589], ["Mg", "1a", 0, 0, 0], ["Au", "1c", 0.5, 0.5, 0.5], ["Au", "1d", 0, 0, 0.5], ["Au", "2g", 0, 0.5, 0.8703], ["Ge", "1b", 0.5, 0.5, 0], ["Ge", "2g", 0, 0.5, 0.6256]]}}, "values": {"formation_energy_eV_per_atom": -0.579, "energy_above_hull_meV_per_atom": 41, "cohesive_energy_eV_per_atom": 3.69, "band_gap_eV": 0.0, "states_at_fermi_level_per_eV_per_atom": 0.37, "unenhanced_sommerfeld_coefficient_mJ_per_K2_per_mol_of_atoms": 0.88, "density_g_per_cm3": 9.39, "volume_Å3_per_atom": 23.08, "magnetic_order": "none", "formation_energy_with_spin_orbit_eV_per_atom": -0.592, "band_gap_with_spin_orbit_eV": 0.0, "states_at_fermi_level_with_spin_orbit_per_eV_per_atom": 0.37, "dimensions_of_bonding": 3, "is_polar": false, "nearest_neighbours_Å": {"Au–Ge": 2.66, "Mg–Au": 2.7, "Ba–Au": 3.49}, "neighbours": {"Ba": "8 Au (4 at 3.49 and 4 at 3.55 Å), 6 Ge (4 at 3.49 and 2 at 3.63 Å) and 2 Mg at 3.63 Å [1 more Ge at 3.99 Å]", "Mg": "4 Au at 2.70 Å, 4 Ge at 3.26 Å and 4 Ba at 3.63 Å", "Au1 and Au2": "4 Ge at 2.68 Å, 4 Au at 3.26 Å and 4 Ba at 3.49 Å", "Au3": "3 Ge (1 at 2.66 and 2 at 2.70 Å), 2 Mg at 2.70 Å and 4 Ba at 3.55 Å", "Ge1": "4 Au at 2.70 Å, 4 Mg at 3.26 Å and 4 Ba at 3.63 Å [distorted cuboctahedron]", "Ge2": "5 Au (1 at 2.66 and 4 at 2.68 Å) and 4 Ba at 3.49 Å [1 more Ba at 3.99 Å]"}, "lowest_mixture_of_other_formulas": [{"formula": "BaAu3Ge", "space_group": "P4/nmm", "share_of_atoms": 0.394, "formation_energy_eV_per_atom": -0.582, "structure_is_by_analogy": true}, {"formula": "Ba2AuGe3", "space_group": "Fmmm", "share_of_atoms": 0.33, "formation_energy_eV_per_atom": -0.731, "structure_is_from": "OQMD"}, {"formula": "MgAu", "space_group": "Pm-3m", "share_of_atoms": 0.2, "formation_energy_eV_per_atom": -0.61, "structure_is_from": "the Materials Project"}, {"formula": "Ba4Au3Ge20", "space_group": "Pm-3n", "share_of_atoms": 0.076, "formation_energy_eV_per_atom": -0.365, "structure_is_from": "the Materials Project"}], "energy_above_that_mixture_meV_per_atom": 41}, "notes_on_the_results": {"notes": ["No lower state came from starting with parallel spins."]}, "run_times": {"relaxation_and_ground_state": ["The learned potential PET-MAD, first guess at the structure, which DFT may not use (10 atoms): 13 s on 4 vCPUs (AMD EPYC).", "Our DFT code, r²SCAN single point, 5 runs (10 atoms): from 11 s (144 k-points, light settings) to 29 s (384 k-points) on 4 vCPUs (AMD EPYC), summing to 1.7 min.", "Our DFT code, r²SCAN relaxation (10 atoms, 192 k-points, 5 steps): 12 s on 16 vCPUs (AMD EPYC).", "Our DFT code, r²SCAN single point with band energies (10 atoms, 196 k-points, bands at 111 k-points): 18 s on 16 vCPUs (AMD EPYC).", "Our DFT code, r²SCAN single point with density of states (10 atoms, 147 k-points, 1,176-point k-mesh for the density of states): 22 s on 16 vCPUs (AMD EPYC).", "Our DFT code, r²SCAN+SOC single point with density of states (10 atoms, 147 k-points, 1,176-point k-mesh for the density of states): 50 s on 16 vCPUs (AMD EPYC).", "Together these used 35 vCPU-minutes."]}}